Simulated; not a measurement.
{"formula": "IrAs3", "space_group": "Im-3", "property": "relaxed structure and ground state", "method": {"name": "rev-vdW-DF2", "program": "VASP 6.6.1", "in_general": "The crystal is relaxed with density functional theory in VASP, a plane-wave PAW code, using rev-vdW-DF2, a nonlocal van der Waals functional, with spin. DFT starts from a learned potential's guess (PET-MAD or PET-OMat) where that lies near the starting structure, and from the starting structure too where the guess goes far. A few collinear magnetic orders are tried wherever a moment survives, and the relaxation keeps the starting symmetry unless such an order lowers it. All this is at 0 K, for perfectly ordered crystals, without zero-point energy, spin–orbit coupling or a Hubbard U. VASP gives the energies, forces and stresses, and our own optimiser moves the atoms and the cell, with the stress corrected for the finite cutoff."}, "values": {"volume_Å3_per_atom": 19.54, "density_g_per_cm3": 8.86, "formation_energy_eV_per_atom": -0.383, "band_gap_eV": 0.0, "magnetic_order": "none"}, "structure": {"cell": {"a": 8.551}, "sites": [["Ir", "8c", 0.25, 0.25, 0.25], ["As", "24g", 0, 0.1457, 0.3476]], "relaxed_in": "rev-vdW-DF2", "starting_structure": "a measured one from the Crystallography Open Database", "before_relaxation": {"space_group": "Im-3", "cell": {"a": 8.467}, "sites": [["Ir", "8c", 0.25, 0.25, 0.25], ["As", "24g", 0, 0.1454, 0.3477]]}}, "measured": ["Measured at an unlisted temperature: a = 8.467 Å (Acta Chemica Scandinavica A 28, 99, 1974; COD 9016517). The relaxed volume is 3.0% larger. In the measured cell, the relaxed fractional coordinates put every atom within 0.01 Å of its measured place."], "notes_on_the_results": {"notes": ["Relaxed IrAs₃: space group Im-3, 16 atoms in the primitive cell, 19.54 Å³ per atom, 8.86 g/cm³", "Neighbours: Ir has 6 As at 2.46 Å [IrAs₆ octahedron, angles 84 to 96°]. As has 2 Ir at 2.46 Å and 2 As at 2.49 and 2.61 Å.", "Formation energy: −0.383 eV per atom, from fcc Ir (space group Fm-3m) and grey As (space group R-3m).", "Magnetism: no moments survive from a start with parallel spins.", "Band gap (rev-vdW-DF2): none, or under 0.05 eV, as the valence and conduction bands touch or nearly do. The density of states at the Fermi level, averaged over about 0.1 eV, is under 0.02 per eV per atom."]}, "run_times": {"this_calculation": ["VASP, rev-vdW-DF2 single point, 2 runs (16 atoms): 37 s (3×3×3 k-mesh, spin-polarised, light settings) and 99 s (6×6×6 k-mesh) on 32 vCPUs.", "The learned potential PET-OMat, finite-difference Hessian to precondition DFT's relaxation (16 atoms): 6 s on 4 vCPUs (AMD EPYC).", "VASP, rev-vdW-DF2 relaxation (16 atoms, 4×4×4 k-mesh, 4 steps): 2.6 min on 32 vCPUs (Intel Xeon).", "VASP, rev-vdW-DF2 single point with band energies (16 atoms, 6×6×6 k-mesh, bands at 126 k-points): 6.3 min on 32 vCPUs (Intel Xeon).", "Together these used 5.9 vCPU-hours."]}}